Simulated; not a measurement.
{"formula": "C7H5Br2O2Re", "space_group": "P2_1/m", "property": "electric field gradients and quadrupole couplings", "method": {"name": "r²SCAN+rVV10", "program": "dft", "known_error": "In our tests on 74 crystals, 83 quadrupole couplings of various elements lay typically 10% from the measured ones, and within 25% four times in five, though small ones can be far off."}, "notes": ["The gradients are for atoms at rest. Vzz is the tensor's principal value of largest size. A coupling is the size of eQVzz/h, for the isotope's tabulated quadrupole moment Q (Stone, IAEA, INDC(NDS)-0833, 2021). A site's number counts its element's sites in the structure's order. The gradients are calculated with harder PAW data than usual, which can change the gradients at elements other than Re by about a tenth.", "Spin–orbit coupling is left out, which can move the gradients at and beside Re. In our tests it moved some heavy elements' by next to nothing, and Bi's in Bi₂Se₃ by over half.", "Our tests had no ²H. Where water or a CH₃, NH₃ or NH₄ group turns, a measured coupling is an average, and can be far smaller."], "caution": "The crystal's structure or ground state is in some doubt; see the notes after the results.", "values": {"sites": {"Re": {"Vzz_1e21_V_per_m2": 21.2, "asymmetry": 0.48, "Vzz_axis": "at 88° to its shortest bond (to C)", "isotope": "187Re", "quadrupole_coupling_size_MHz": 993, "highest_NQR_line_MHz": 286}, "H1": {"Vzz_1e21_V_per_m2": 2.73, "asymmetry": 0.03, "isotope": "2H", "quadrupole_coupling_size_MHz": 0.188, "highest_NQR_line_MHz": 0.143}, "H2": {"Vzz_1e21_V_per_m2": 2.7, "asymmetry": 0.04, "isotope": "2H", "quadrupole_coupling_size_MHz": 0.186, "highest_NQR_line_MHz": 0.142}, "H3": {"Vzz_1e21_V_per_m2": 2.79, "asymmetry": 0.04, "isotope": "2H", "quadrupole_coupling_size_MHz": 0.193, "highest_NQR_line_MHz": 0.146}, "C1": {"Vzz_1e21_V_per_m2": 3.64, "asymmetry": 0.5}, "C2": {"Vzz_1e21_V_per_m2": -7.23, "asymmetry": 0.14}, "C3": {"Vzz_1e21_V_per_m2": 3.77, "asymmetry": 0.44}, "C4": {"Vzz_1e21_V_per_m2": 4.33, "asymmetry": 0.32}, "O": {"Vzz_1e21_V_per_m2": -0.69, "asymmetry": 0.65, "isotope": "17O", "quadrupole_coupling_size_MHz": 0.43, "highest_NQR_line_MHz": 0.121}, "Br": {"Vzz_1e21_V_per_m2": 49.2, "asymmetry": 0.06, "isotope": "79Br", "quadrupole_coupling_size_MHz": 367, "highest_NQR_line_MHz": 184}}}, "structure": {"cell": {"a": 6.211, "b": 12.187, "c": 6.371, "beta": 108.69}, "sites": [["Re", "2e", 0.0079, 0.25, 0.4667], ["H", "2e", 0.8354, 0.25, 0.8393], ["H", "4f", 0.261, 0.571, 0.4243], ["H", "4f", 0.4238, 0.6398, 0.8479], ["C", "2e", 0.77, 0.25, 0.6605], ["C", "4f", 0.2209, 0.1498, 0.6548], ["C", "4f", 0.2811, 0.6553, 0.4798], ["C", "4f", 0.3733, 0.6923, 0.7041], ["O", "4f", 0.3497, 0.0898, 0.7682], ["Br", "4f", 0.0833, 0.1113, 0.188]], "relaxed_in": "r²SCAN+rVV10", "starting_structure": "a measured one from the Crystallography Open Database"}, "ground_state": {"method": "r²SCAN+rVV10", "program": "dft", "energy_above_hull_meV_per_atom": 222, "magnetic_order": "none"}, "notes_on_the_results": {"notes": ["By Löwdin's projections, Re's d orbitals hold 5.71 electrons, and dxy + dx²−y² − (dxz + dyz)/2 − dz² is +0.06, with z along the axis of Vzz. These counts move charge from anions to cations, so they compare only between sites with like neighbours, and to about 0.03 electron. A positive imbalance makes Vzz more positive, but uneven p orbitals, which aren't counted, often outweigh it.", "The remaining notes are on the crystal's structure and ground state.", "Its volume ends 6% smaller than in the measured structure from which it began. The calculation leaves out thermal and zero-point expansion.", "In our tests on crystals of molecules, so narrow a gap in r²SCAN+rVV10 was typically 25 to 40% narrower than HSE06's."]}, "run_times": {"this_property": ["r²SCAN+rVV10 single point with electric field gradients (34 atoms, 105 k-points, 800 eV cutoff): 49 s on 16 vCPUs (AMD EPYC).", "r²SCAN+rVV10 single point (34 atoms, 105 k-points): 25 s on 16 vCPUs (AMD EPYC).", "Together these used 20 vCPU-minutes."]}}